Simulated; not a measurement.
{"formula": "Ca3Ga2N4", "space_group": "C2/c", "property": "point defect", "of": {"defect": "Si on Ga's site"}, "method": {"name": "r²SCAN supercell at one k-point, searched from several starting structures in PBEsol, corrected for its size, and set against HSE06's band edges", "program": "VASP 6.6.1, with our DFT code for the band edges and the permittivity, and pydefect 0.10.1 for the correction", "known_error": "Twenty donors' levels were 0.15 eV from measured ones on average, but the seven deeper than 0.1 eV were 0.4 off and the worst 1.4; formation energies were 0.5 eV off for Schottky and Frenkel pairs, nearly all in halides, and a like calculation of neutral oxygen vacancies was 0.8 eV off."}, "notes": ["Charges from +1 to −1 were calculated, in a supercell of 72 atoms whose images lie 10.0 Å apart. There, at one mean-value k-point, away from Γ, VASP relaxed nine defect structures with PBEsol, and then, with r²SCAN, the best at each charge that the defect held. A relaxation stops, often at its first step in the second functional, once it is predicted to gain under 4 meV more in the first or 8 meV in the second, and that gain is counted. One that runs out of steps may have up to 50 meV left. The size correction (after Kumagai and Oba) uses a static permittivity of 16 to 23 by axis.", "The remaining notes are on the crystal's structure and ground state.", "The gap in r²SCAN is typically 20 to 30% too narrow, by our tests."], "caution": "Some of these results are doubtful; see the notes after them.", "structure": {"cell": {"a": 10.628, "b": 8.321, "c": 5.553, "beta": 91.19}, "sites": [["Ca", "4e", 0, 0.1016, 0.25], ["Ca", "8f", 0.1163, 0.3647, 0.5449], ["Ga", "8f", 0.203, 0.1192, 0.9054], ["N", "8f", 0.1178, 0.325, 0.0185], ["N", "8f", 0.158, 0.0812, 0.568]], "relaxed_in": "r²SCAN", "starting_structure": "a measured one from the Crystallography Open Database"}, "values": {"host_band_gap_eV": 3.18, "stable_charges": [1, -1], "transition_levels": [{"charges": "+1/-1", "above_valence_band_eV": 3.04, "below_conduction_band_eV": 0.14}], "formation_energy_with_fermi_level_at_valence_band_top_eV": {"+1": -1.09, "-1": 4.99}, "formation_energy_with_fermi_level_in_mid_gap_eV": 0.5, "growth_for_these_energies": {"favours_the_defect": "most", "chemical_potentials_from_elements_at_0_K_eV": {"Si": -2.78, "Ga": -0.4}, "in_equilibrium_with": ["N₂ gas at 1000 K and 1 bar", "solid CaGaN from the Materials Project", "solid Ca₅Si₂N₆ from the Materials Project"]}}, "ground_state": {"method": "r²SCAN", "program": "our DFT code", "energy_above_hull_meV_per_atom": 0, "magnetic_order": "none"}, "notes_on_the_results": {"notes": ["Aligned by the mean electrostatic potential, HSE06's valence-band top lies 0.49 eV below r²SCAN's, and its conduction-band bottom 0.14 eV above r²SCAN's, whose gap is 2.55 eV with the supercell's settings. Unless it is said below, a deep level stays put while those edges move, so its depth changes by that edge's shift.", "The level (+1/−1) takes more than one electron at once (negative U), and there the charge 0 lies 0.13 eV higher by a hydrogen-like estimate.", "At a charge of +1, it has 4 N at 1.77 to 1.81 Å, where Ga had 4 N at 1.95 to 2.04 Å. At a charge of −1, it has 3 N at 1.74 to 1.81 Å, where Ga had 4 N at 1.95 to 2.04 Å (of which 1 N is now 3.29 Å away), and lies 0.5 Å off the site, and 2 N atoms have moved 0.8 to 0.9 Å off their sites.", "N₂ is taken as no richer than at 1000 K and 1 bar, and all else is at 0 K. With the Fermi level less than 1.09 eV above the valence-band top its energy is below zero, so it would form until it had pushed the Fermi level back.", "Only the nearest neighbours are listed, so longer bonds may be left out. HSE06 often makes so wide a gap too narrow, by a few tenths of an eV or, in the widest, by over 2 eV, so levels may lie further from one edge or both than is given, and one just inside the true gap may be missed. The edges' error also passes into the formation energies of charged states, and of those with a shallow or localised carrier."]}, "run_times": {"this_property": ["Our DFT code, r²SCAN single point (18 atoms, 36 k-points): 9 s on 4 vCPUs (AMD EPYC).", "Our DFT code, HSE06 single point (18 atoms, 36 k-points): 60 s on 16 vCPUs (AMD EPYC).", "Our DFT code, r²SCAN single point with band energies (18 atoms, 90 k-points, bands at 4 k-points): 18 s on 4 vCPUs (AMD EPYC).", "Our DFT code, r²SCAN DFPT Γ-point phonons, permittivity and Born charges with their ground state (18 atoms, 72 k-points, further k-points of its own for the field's response): 47 s on 16 vCPUs (AMD EPYC).", "pydefect, finite-size charge corrections, 11 runs: 2 to 3 s each on 4 vCPUs, summing to 26 s.", "Its runs, timed or not, include those on the perfect crystal, and any on an element, but not those behind its hull of competing phases."]}}